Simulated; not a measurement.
{"formula": "Co21GaCrB6", "space_group": "Fm-3m", "property": "random alloy", "of": {"alloy": "Co21(Ga1-xCrx)2B6", "x": 0.5}, "method": {"name": "r²SCAN on a special quasirandom cell of 116 atoms, at 0 K and without the entropy of mixing", "program": "The DFT code, and icet 4.0 for the arrangement", "known_error": "We have no test on such alloys, and in our tests on eight alloys of two metals, the mixing energy missed the measured or fitted one by 17 meV per atom on average, and by 48 in Cu–Au."}, "notes": ["In our tests two codes' mixing energies differed by up to 1.3 meV per atom, which here would be 0.08 eV in the interaction parameter.", "In our tests on metals, r²SCAN made strong magnets' moments 14% too large on average, and gave moments to many that have no magnetic order, which can also shift a mixing energy.", "The cell holds only 4 Ga atoms, so it is a rough stand-in for a random alloy.", "The distances are means over each shared site's 4 nearest atoms.", "r²SCAN puts the magnetic metals Cr, Fe and Co too low in energy beside many of their compounds, so one that has been made can seem unstable, most of all where that element is among its competing phases. In our tests, the formation energies of CoSb, Co₂P, Zr₂Co, HfCo₂, FeGe, FeSi and Cr₃Si lay about 0.1 to 0.2 eV per atom above measured ones, but those of Pt's alloys with Cr or Fe (CrPt₃, FePt, FePt₃ and Fe₃Pt) lay about as far below."], "structure": {"cell": {"a": 10.391}, "sites": [["Co", "4a", 0, 0, 0], ["Co", "32f", 0.3813, 0.3813, 0.3813], ["Co", "48h", 0, 0.1704, 0.1704], [{"Ga": 0.5, "Cr": 0.5}, "8c", 0.25, 0.25, 0.25], ["B", "24e", 0.2771, 0, 0]], "relaxed_in": "r²SCAN", "starting_structure": "one between the relaxed Co21Ga2B6 and Cr2Co21B6, both begun in the structure of Co21Ga2B6, which is a calculated one from the Materials Project"}, "values": {"mixing_energy_meV_per_atom": -2.1, "interaction_parameter_eV_per_shared_site": -0.12, "formation_energy_eV_per_atom": -0.096, "net_spin_moment_μB_per_atom": 0.86, "mean_sizes_of_spin_moments_in_atomic_spheres_μB": {"Co": 1.41, "Cr": 2.44, "B": 0.08}, "density_g_per_cm3": 8.43, "volume_Å3_per_atom": 9.67, "volume_above_vegards_law_percent": -0.1, "mean_nearest_neighbour_distances_Å": {"Co–Ga": 2.38, "Co–Cr": 2.35}}, "ground_state": {"method": "r²SCAN", "program": "dft", "energy_above_hull_meV_per_atom": 45}, "notes_on_the_results": {"notes": ["Among measured and predicted phases the hull is of Co, CoB (Pnma), CrB (I4_1/amd) and CoGa (Pm-3m), and lies 47 meV per atom below the end members in this structure, from which the mixing energy is taken.", "The mixing energy takes the end members on the cell's own k-points, and would be −2.0 meV per atom with them on their usual meshes. In our tests on small cells of metals, the k-points left errors of up to 4 meV per atom in the mixing energy.", "The cell's spins were started in the ferrimagnetic order that was found for Cr2Co21B6, but any on Ga as they lie in Co21Ga2B6. No other start was tried, so a lower state may exist, and a real alloy's spins may be disordered. The mixing energy is taken from each end member's own lowest state, which for Co21Ga2B6 is ferromagnetic.", "Of its spins, 4 of the 4 on Cr ended against the net moment, and none had turned over.", "The structure is the supercell's average, in Co21Ga2B6's symmetry, and the atoms lie up to 0.04 Å from its sites. A learned potential took the relaxation's first steps, and DFT finished it.", "The formation energy is relative to ferromagnetic fcc Co (lower in r²SCAN than its usual form), antiferromagnetic bcc Cr, α-Ga and α-rhombohedral B."]}, "run_times": {"this_property": ["r²SCAN single point, 9 runs: from 13 s (29 atoms, 3×3×3 k-mesh, spin-polarised) to 3.9 min (29 atoms, 6×6×6 k-mesh, spin-polarised, light settings) on 4 vCPUs, summing to 14 min.", "r²SCAN relaxation, 4 runs (29 atoms, 5×5×5 k-mesh, spin-polarised): from 15 s to 45 s (both of those: 7 steps) on 16 vCPUs (AMD EPYC), summing to 1.8 min.", "r²SCAN single point, with its SCF unconverged, 5 runs (29 atoms, 6×6×6 k-mesh, spin-polarised, light settings): 5.1 to 46 min each on 4 vCPUs, summing to 88 min.", "r²SCAN single point, with its SCF unconverged (29 atoms, 6×6×6 k-mesh, spin-polarised, light settings): 12 min on 16 vCPUs (AMD EPYC).", "r²SCAN single point, 2 runs (29 atoms, 6×6×6 k-mesh, spin-polarised, light settings): 2.9 to 3.2 min each on 16 vCPUs (AMD EPYC).", "r²SCAN single point, 2 runs (29 atoms, 6×6×6 k-mesh, spin-polarised, light settings): 2.9 to 4.5 min each on 32 vCPUs.", "r²SCAN single point, 2 runs (29 atoms, 6×6×6 k-mesh, spin-polarised, light settings): 2.0 to 6.6 min each on one H100 GPU.", "r²SCAN single point with band energies (29 atoms, 7×7×7 k-mesh, bands at 47 k-points, spin-polarised): 80 s on 4 vCPUs (AMD EPYC 9R45).", "The learned potential PET-OMat, first guess at the structure, which DFT may not use (29 atoms): 12 s on 4 vCPUs (AMD EPYC).", "r²SCAN single point, 3 runs (29 atoms): from 26 s (6×6×6 k-mesh, light settings) to 47 s (4×4×4 k-mesh, spin-polarised) on 4 vCPUs (Intel Xeon), summing to 99 s.", "r²SCAN single point, 90 runs (spin-polarised): from 8 s (29 atoms, 5×5×5 k-mesh, light settings) to 13 min (29 atoms, 6×6×6 k-mesh, light settings) on 16 vCPUs, summing to 2.6 h.", "r²SCAN single point (116 atoms, 100 k-points, spin-polarised): 21 min on 32 vCPUs (Intel Xeon).", "r²SCAN relaxation, 7 runs (spin-polarised): from 18 s (29 atoms, 5×5×5 k-mesh, 7 steps) to 35 min (116 atoms, 45 k-points, 6 steps) on 16 vCPUs, summing to 39 min.", "r²SCAN single point with band energies (29 atoms, 7×7×7 k-mesh, bands at 47 k-points, spin-polarised): 51 s on 16 vCPUs (Intel Xeon).", "The learned potential PET-OMat, relaxations of the shaken end members, with the choice of their supercell (116 atoms): 46 s on 4 vCPUs (AMD EPYC).", "icet and the learned potential PET-OMat, search for a special quasirandom structure, and its relaxation to start DFT from (116 atoms): 37 s on 4 vCPUs (AMD EPYC).", "Together these used 80 vCPU-hours and 8.6 min of an H100.", "Its runs, timed or not, include those on its pure end members."]}}